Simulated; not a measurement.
{"material": "amorphous Si₃N₄", "defect": "Ca in place of Si", "method": "These results are calculated by density functional theory, in the hybrid HSE06 unless a key names another functional. The film is modelled by 6 periodic cells, with no surface, which were chosen from 32 for a low energy, a wide gap and few dangling bonds. First learned NEP potentials quenched them from the melt at about 20 K/ps and a chosen density, with springs against gas molecules, and the learned PET-MAD-S 1.6 annealed those. r²SCAN then aged each by keeping whichever of over 100 local disturbances lowered it, and r²SCAN+rVV10 relaxed it to zero stress. Plain r²SCAN then relaxed its atoms once more. Each site is a random Si atom of a cell. The film only relaxes about the defect, and isn't melted or annealed with it, so an impurity that was there during growth may be bonded otherwise. Our plane-wave PAW DFT code relaxed each charge at fixed volume and spin, first in r²SCAN (500 eV) from distorted starts and from the neighbouring charges' structures, and then in HSE06 (450 eV) from the best of those, at Γ. Spin–orbit coupling and zero-point motion are left out. Charged cells have Kumagai and Oba's correction, and vertical levels that of Gake et al., both in our own code, with the film's dielectric constants from perturbation theory in r²SCAN, at Γ in one to three of its cells. A carrier that is trapped away from the defect gets a point charge of its own, even in a neutral cell. Where such a neutral has one pair and no spin, the defect's point charge is shifted by the dipole of the ions' moves. With a distant carrier the correction is rough, and can be off by more than the error stated below.", "known_error": "In our tests, mostly on vacancies, H and main-group guests in oxides and nitrides, a site's thermodynamic level in HSE06 moved by 0.05 eV in VASP at the same structures (root mean square), by 0.2 in a cell four times as large, and by 0.2 with 60% more starts, which moved a mean of six sites by 0.1. Most hardly moved, and a few by 1 eV or more. Those starts moved HSE06's vertical levels by 0.4 eV, and formation energies in both HSE06 and r²SCAN by 0.2, apart from two sites in Si₃N₄. Where we compared them, HSE06's gaps of such cells lay from about 1.5 eV under measured ones (SiO₂ and AlN) to about 1 over (Nb₂O₅), so whether a level near an edge is in a real film's gap isn't settled.", "check_against_measurements": "We found no measured level of an identified defect in an amorphous nitride. In HSE06, eleven vertical levels in amorphous oxides were 0.9 eV from measured absorption, photoemission and detrapping energies (root mean square), which misses our bar of 0.6, though an absorption also has the attraction that these leave out. The error in a change was 1.2 eV, against 2.1 for predicting none. HSE06's thermodynamic levels in two silicate glasses failed against redox potentials in melts: under 80% of pairs were in order, and changes were worse than predicting none. A melt compensates each charge and these cells don't, and the errors follow the defect's charge, by about 1 eV for each unit.", "definitions": "A level is the Fermi level at which two relaxed charges are equal in energy, whatever barrier lies between them. A vertical level keeps the atoms of its first charge, and has no attraction between electron and hole. Each method's edges are its own highest filled and lowest empty levels of the same cell with nothing added. They can be tail states, and they and the film's own traps can lie on the miscoordinated atoms that a fast quench leaves. U is the level at which a charge gains an electron less that at which it loses one. It is given only at sites where every carrier is on or beside the defect, and the spin on the Ca changes in both steps with no bond between anions made or broken, so its mean needn't be the difference of the mean levels. A carrier counts as spread if under about half of it lies in a sphere of 15 atoms' volume. So small a cell can't hold a shallow, hydrogen-like state. A state with no unpaired electron is spin-restricted. Each method has its own state of each charge, which is the lowest that it found before any correction, except that one with a spread carrier has to be 0.7 eV lower to count, and one with a carrier trapped elsewhere 0.5 eV. Charges that weren't tried can be lower, as the film itself can trap further carriers. A bond is any contact within 0.45 Å of the covalent radii's sum that no third atom bridges at over 80°. But two cations, or two anions, that have two N or O neighbours in common count as bonded only if they share a filled orbital near the gap. Formation energies have the Fermi level at the method's own valence edge, and exchange atoms with fcc Ca and Si. They leave out what the glass itself gained, where undoing the defect shows a gain. If the Ca held all the change, its formal valence would be the charge plus 4.", "charges_tried": ["0", "−1", "−2"], "sites": 6, "levels": [{"charges": "0/−1", "above_valence_edge_in_hse06_ev": null, "below_conduction_edge_in_hse06_ev": null, "above_valence_edge_by_site_in_hse06_ev": [2.77, 1.08, null, 1.53, null, 2.86], "above_valence_edge_where_all_carriers_are_on_or_beside_the_defect_in_hse06_ev": {"mean": 1.3, "standard_deviation": 0.32, "sites": 2}, "above_valence_edge_in_r2scan_ev": null, "notes_on_hse06": ["At 2 of the 6 sites the spin changes on the atoms beside the Ca, and hardly on the Ca itself.", "At 2 of the 6 sites there is no value, as at charge 0 two holes may do better in the bond that they make in the cell with nothing added, which the search didn't settle.", "At 1 of the 6 sites a carrier lies mainly on the film's atoms beyond the defect's first neighbours at charge −1, in a trap that the film has anyway or that the defect made.", "At 1 of the 6 sites a carrier lies mainly on the film's atoms beyond the defect's first neighbours at charge 0, in a trap that the film has anyway or that the defect made."]}, {"charges": "−1/−2", "above_valence_edge_in_hse06_ev": {"mean": 1.19, "standard_deviation": 0.63, "sites": 6}, "below_conduction_edge_in_hse06_ev": {"mean": 3.02, "standard_deviation": 0.47, "sites": 6}, "above_valence_edge_by_site_in_hse06_ev": [2.27, 1.63, 0.72, 0.81, 0.86, 0.84], "above_valence_edge_where_all_carriers_are_on_or_beside_the_defect_in_hse06_ev": {"mean": 1.0, "standard_deviation": 0.43, "sites": 4}, "above_valence_edge_in_r2scan_ev": {"mean": 0.77, "standard_deviation": 0.52, "sites": 6}, "notes_on_hse06": ["At 4 of the 6 sites the spin changes on the atoms beside the Ca, and hardly on the Ca itself.", "At 2 of the 6 sites a carrier lies mainly on the film's atoms beyond the defect's first neighbours at charge −1, in a trap that the film has anyway or that the defect made."]}, {"charges": "0/−2", "above_valence_edge_in_hse06_ev": null, "below_conduction_edge_in_hse06_ev": null, "above_valence_edge_by_site_in_hse06_ev": [2.52, 1.36, null, 1.17, null, 1.85], "above_valence_edge_where_all_carriers_are_on_or_beside_the_defect_in_hse06_ev": {"mean": 1.68, "standard_deviation": 0.73, "sites": 3}, "above_valence_edge_in_r2scan_ev": null, "notes_on_hse06": ["At 2 of the 6 sites there is no value, as at charge 0 two holes may do better in the bond that they make in the cell with nothing added, which the search didn't settle.", "At 1 of the 6 sites a carrier lies mainly on the film's atoms beyond the defect's first neighbours at charge 0, in a trap that the film has anyway or that the defect made."]}], "vertical_levels": [{"from_charge": "−1", "to_charge": "−2", "above_valence_edge_in_hse06_ev": {"mean": 2.08, "standard_deviation": 0.46, "sites": 4}, "below_conduction_edge_in_hse06_ev": {"mean": 2.1, "standard_deviation": 0.31, "sites": 4}, "above_valence_edge_by_site_in_hse06_ev": [null, 2.67, 1.65, 2.19, null, 1.81], "notes_on_hse06": ["At 2 of the 6 sites there is no value, as a carrier lay away from the defect, the orbital nearest the gap wasn't the defect's, the changed state wasn't found on it, or a calculation failed. Any mean leaves such sites out."]}, {"from_charge": "−2", "to_charge": "−1", "above_valence_edge_in_hse06_ev": {"mean": 0.82, "sites": 1}, "below_conduction_edge_in_hse06_ev": {"mean": 3.66, "sites": 1}, "above_valence_edge_by_site_in_hse06_ev": [null, 0.82, null, null, null, null], "notes_on_hse06": ["At 5 of the 6 sites there is no value, as a carrier lay away from the defect, the orbital nearest the gap wasn't the defect's, the changed state wasn't found on it, or a calculation failed. Any mean leaves such sites out."]}], "states_in_hse06": [{"charge": "0", "sites_by_where_its_carriers_lie": null, "sites_where_it_is_the_lowest_of_the_charges_tried_somewhere_in_the_gap": 4, "sites_where_the_lowest_charge_is_unknown_as_one_has_no_energy": 2, "sites_by_unpaired_electrons": null, "sites_by_element_with_most_spin": null, "sites_with_a_new_bond_between_anions": null, "the_guests_spin_and_bonds_are_of": null, "bonds_of_the_added_Ca": null, "formation_energy_in_r2scan_ev": null}, {"charge": "−1", "sites_by_where_its_carriers_lie": {"on or beside the defect": 4, "some trapped elsewhere in the film": 2}, "sites_where_it_is_the_lowest_of_the_charges_tried_somewhere_in_the_gap": 1, "sites_where_the_lowest_charge_is_unknown_as_one_has_no_energy": 2, "sites_by_unpaired_electrons": {"1": 6}, "sites_by_element_with_most_spin": {"N": 6}, "the_guests_spin_and_bonds_are_of": "the 4 of these sites with no carrier elsewhere", "spin_on_the_added_Ca_where_the_state_has_unpaired_electrons": {"mean": 0.0, "standard_deviation": 0.01, "sites": 4}, "bonds_of_the_added_Ca": {"N": {"mean_number": 5.0, "mean_length_angstrom": 2.35}}, "formation_energy_in_r2scan_ev": {"mean": 2.7, "standard_deviation": 1.08, "sites": 6}}, {"charge": "−2", "sites_where_it_is_the_lowest_of_the_charges_tried_somewhere_in_the_gap": 4, "sites_where_the_lowest_charge_is_unknown_as_one_has_no_energy": 2, "sites_by_unpaired_electrons": {"0": 6}, "bonds_of_the_added_Ca": {"N": {"mean_number": 5.2, "mean_length_angstrom": 2.36}}, "formation_energy_in_r2scan_ev": {"mean": 3.47, "standard_deviation": 1.31, "sites": 6}}], "film": {"cells": 6, "atoms_in_a_cell": {"N": 64, "Si": 48}, "atoms_of_all_its_cells_by_number_of_bonds_in_r2scan": {"N": {"2": 9, "3": 355, "4": 20}, "Si": {"4": 277, "5": 11}}, "density_in_r2scan_rvv10_g_per_cm3": 3.07, "static_dielectric_constant_in_r2scan": 8.51, "electronic_dielectric_constant_in_r2scan": 4.21, "gap_in_hse06_ev": 4.21, "gap_in_r2scan_ev": 3.29, "cells_found_to_trap_one_hole_stably_with_nothing_added_in_hse06": "6 of 6", "level_of_that_hole_above_valence_edge_in_hse06_ev": {"mean": 0.37, "standard_deviation": 0.08, "sites": 6}, "cells_found_to_trap_one_electron_stably_with_nothing_added_in_hse06": "6 of 6", "level_of_that_electron_above_valence_edge_in_hse06_ev": {"mean": 3.05, "standard_deviation": 0.23, "sites": 6}}, "run_times": ["a batch of r²SCAN relaxations in our DFT code, 76 runs (112 atoms): 10 to 573 s each on 16 vCPUs (AMD EPYC).", "a batch of HSE06 relaxations in our DFT code, 40 runs (112 atoms): 22 to 520 s each on 16 vCPUs (AMD EPYC).", "a batch of HSE06 single points in our DFT code, 4 runs (112 atoms): 22 to 116 s each on 16 vCPUs (AMD EPYC).", "a further r²SCAN relaxation in our DFT code, 3 runs: 19 to 31 s each on 8 vCPUs (Intel Xeon).", "a further HSE06 relaxation in our DFT code, 3 runs: 45 to 89 s each on 8 vCPUs (Intel Xeon).", "a further HSE06 relaxation in our DFT code, 3 runs (112 atoms): 53 to 81 s each on 16 vCPUs (Intel Xeon).", "a further r²SCAN relaxation in our DFT code, 11 runs (112 atoms): 90 to 159 s each on 4 vCPUs (Intel Xeon)."]}